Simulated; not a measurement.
{"title": "A matched pair for the selective deposition of Ru: RuCp₂, with no inhibitor, on Ru(0001) and on H-terminated Si₃N₄", "precursor": "RuCp₂ [bis(cyclopentadienyl)ruthenium]", "co-reactant": "H₂ [hydrogen]", "series": ["Selective deposition: each precursor, with no inhibitor, on two surfaces. The first is bare Ru(0001), and the second is β-Si₃N₄(0001) with 6.0 Si–H and 6.0 NH per nm²", "Selective deposition: RuCp₂ [bis(cyclopentadienyl)ruthenium], with no inhibitor, on two surfaces. The first is bare Ru(0001), and the second is each member in turn"], "method": "Plane-wave PAW DFT, on periodic slabs. Learned potentials quenched any glass and proposed the poses and paths, and r²SCAN+rVV10 refined the lowest, so it gives the structures, bond lengths and charges. The other functionals' energies are single points on those structures, with hybrids only where the slab has a gap. A lower pose or path may exist, and only a few sorts of first reaction were searched.", "known_errors": "Such calculations failed our test of whether they predict a measured selectivity. A kinetic rule, which we fixed beforehand, turned their energies into a call of growth on one surface, on the other, or with no selectivity. It was right for 22 of 50 published cases (44%), where always saying “no selectivity” is right for 25. Of the 25 selective cases it got 6 and had 3 backwards, and it called 9 of the other 25 selective. Where all the functionals agreed it was right for 19 of 38. On 24 further cases it got 11, as does that same guess. This tests the slabs, the energies and that rule together, and says nothing of any one energy's accuracy. The simpler comparisons of rates that are given here weren't tested themselves, and neither they nor the methods' agreement should be read as a forecast of whether or where a film grows. Each surface is one small, ideal patch, which is taken to stay as it is. A rate is that of the most reactive site that was found, however scarce, so a face with few such sites can seem as reactive as one with many. Steps, grain boundaries, dirt, later reactions, the precursor's decomposition in the gas and the growth of nuclei are left out, so a ratio of first steps' rates isn't a film's selectivity. This method's transition states missed our check against measurements: r²SCAN+rVV10 put 18 of 19, mostly of small molecules on silicon and metals, lower against the gas than experiments do, and was off by 0.38 eV on average (76% of their mean size, or 3.7 decades in a rate at 250 °C), and rev-vdW-DF2 by 0.30 eV (59%). A second check judged r²SCAN+rVV10's mean errors by pass marks that we fixed beforehand. Its measurements are mostly of small molecules, and its desorptions mostly of weakly bound ones, near 200 K. The 55 free-energy barriers to desorption from metals were 22% off, mostly too high, which passes, but is no better than guessing one value for all (rev-vdW-DF2 was 30% off, mostly too low, and misses). Without Au and Ag r²SCAN+rVV10's error is 32%, which would miss. The 31 on bare oxides and graphite were 18% off, which passes (rev-vdW-DF2 was 29% off, and misses). The 20 prefactors of desorption were 1.5 decades off, mostly too high, which only just passes, but is no better than guessing one value for all. The 16 free-energy barriers to a first reaction on metals were 26% off, mostly too low, which misses (rev-vdW-DF2 was 26% off, mostly too low, and misses). The 14 free-energy barriers to a layer's decomposition on metals were 51% off, mostly too high, which misses, and is no better than guessing one value for all (rev-vdW-DF2 was 50% off, and misses). The worst was four times too high, in a perfect layer that left its fragments no free site, and 3 more layers gave no value. The 10 chances that a precursor reacts at a collision were 4.2 decades off, too high in 8, which misses, and is no better than guessing one value for all (rev-vdW-DF2 was 4.0 decades off, too high in 8, and misses). About half of those references are our estimates from the dose that saturates a face, whereas the calculation is for its best site. The 12 chances that H₂ or CH₄ reacts at a collision with a metal were 1.6 decades off, too high in 12, which passes (rev-vdW-DF2 was 1.0 decades off, too high in 10, and passes). The 43 full layers' densities were 27% off, which misses. On metals the outcome was right for 42 of 43 molecules that react on heating, and 18 of 27 that leave whole, which misses. Another 5 of its slowest cases hadn't ended. No rate was checked for a precursor of Mo, Ru or Hf, on a native oxide, or for any precursor on a layer.", "definitions": "Energies are electronic ones, in eV, with no zero-point term. A binding energy, a top and a reaction energy count from the surface and the molecule apart, and are negative where they lie lower. A reaction's top is its highest saddle, or what stands in for one, and its products may lie higher still. Its barrier is that top above the whole molecule's bound state, as it's given. No barrier was searched between that state and the gas or a path's start, so the desorption barrier is taken as the binding's size. A reaction's values are those of the site where its path was followed, and its product may lie lower at another. A table of the fastest reaction's rates takes each method's own fastest at each temperature. A star marks what is bound to the surface, and ·H a molecule or ligand that has taken up a hydrogen.", "rates": {"about": "Rates are by transition-state theory, from each named method's energies on r²SCAN+rVV10's structures, with a value for each temperature. The spread is the range of the methods' logarithms. rev-vdW-DF2 and optB88-vdW are close kin, so their agreement shows little. Gases are ideal, with their translation, rigid rotation, symmetry number and spin. Calculated vibrations are r²SCAN+rVV10's harmonic ones, of the whole molecule and of the surface's light atoms that it engages. A small imaginary one counts as real, and any under 50 cm⁻¹ is raised to that. Estimated vibrations come from a rule of ours, which turns a gas's rigid motions into soft vibrations and is fitted to calculated ones, so their prefactors are only typical ones. On 919 calculated states, most of them outside that fit, it misses the free energy's thermal part by 12% on average (about 13-fold in a rate at 280 °C), and by far more with bulky ligands, so it's shifted to match a like calculated state where there is one. Every site is taken to cover 0.2 nm², to match the calculated one, to ignore its neighbours and to trap each molecule that strikes it while it's empty. Desorption follows from that by detailed balance. “At once” marks a constant over kT/h, about 10¹³ s⁻¹, where this theory fails and no spread is given. A reaction's rate is how fast an unreacted site is converted for good, if that were its only reaction. A product can fall back until its by-product leaves, or until a further step uses it up, which is assumed to take a second. Only the time that a site spends unreacted is counted, so a rate can exceed that step's. An H atom that splits off an arriving molecule on a metal is assumed not to return. The rate includes the wait for a molecule, so it can't exceed the collisions, and methods that all reach that limit may still differ on the barrier. Tunnelling, other conformers and a weakly bound molecule's free gliding are left out, so the spread isn't the whole error. These are single steps on an ideal face, and not rates of growth.", "celsius": [150, 250, 350], "pressures_Pa": {"precursor": 10, "co-reactant": 100}}, "surfaces": {"Ru(0001)": {"is": "bare Ru(0001)", "work_function_eV": {"r²SCAN+rVV10": 5.15}}, "H-terminated Si₃N₄": {"is": "β-Si₃N₄(0001) with 6.0 Si–H and 6.0 NH per nm²", "note": "The crystal's own narrow channels run straight through the slab, to its held back.", "slab's_band_edges_from_the_vacuum_eV": {"r²SCAN+rVV10": {"highest_filled": -5.17, "lowest_empty": -0.59}, "HSE06-D3(BJ)": {"highest_filled": -5.73, "lowest_empty": -0.74}}}}, "precursor_on_the_clean_surfaces": {"Ru(0001)": {"cell": "1.01 nm², 64 atoms before the gas, 3×3 k-points and 510 eV", "doubts": ["Some of these results are doubtful; see the notes after them."], "whole_molecule": {"held_by": "3 bonds between its Ru and the face's Ru and 6 bonds between its C and the face's Ru", "shortest_distances_Å": {"its Ru to the face's Ru": 2.47, "its C to the face's Ru": 2.13}, "its_most_stretched_bond": "Ru–C, by 111%", "bader_charge_of_the_bound_molecule_e": -0.47, "binding_energy_eV": {"r²SCAN+rVV10": -2.71, "rev-vdW-DF2": -2.33, "optB88-vdW": -2.21, "spread": "0.50 eV (18%)"}, "vibrations": "calculated"}, "fastest_reaction_by_r²SCAN+rVV10_at_250_C": {"equation": "RuCp₂ → C₁₀H₉Ru* + H*, by C–H scission", "doubts": ["Some of these results are doubtful; see the notes after them."], "sort": "scission of one of its C–H bonds", "lengths_at_its_top_Å": {"C–H, parting": 1.55}, "bader_charge_of_the_gas's_atoms_at_its_end_e": -0.76, "vibrations": "calculated", "log10_prefactor_per_second_at_250_C": 12.5, "notes_on_the_results": {"doubts": ["By r²SCAN+rVV10 at 250 °C its H could return within a second, so its rate holds only if that H is carried off."]}}, "log10_rate_of_the_fastest_reaction_per_site_per_second": {"r²SCAN+rVV10": [4.2, 4.2, 4.1], "rev-vdW-DF2": [4.2, 4.2, 4.1], "optB88-vdW": [4.2, 4.2, 4.1], "spread": [0.0, 0.0, 0.0]}, "notes_on_the_results": {"doubts": ["The bound molecule comes within 2.9 Å of its periodic image, so its energy includes that contact.", "The bound molecule has a bond far longer than in the gas (Ru–C, by 111%), so it's only loosely called whole. Its binding, and the barriers that count from it, are those of a molecule that has already opened or partly come apart."]}}, "H-terminated Si₃N₄": {"cell": "1.50 nm², 141 atoms before the gas, 1×1 k-points and 510 eV", "whole_molecule": {"held_by": "no bond or hydrogen bond, going by distances", "shortest_distances_Å": {"its H to the face's H": 2.02}, "bader_charge_of_the_bound_molecule_e": 0.0, "binding_energy_eV": {"r²SCAN+rVV10": -0.63, "rev-vdW-DF2": -0.55, "optB88-vdW": -0.73, "HSE06-D3(BJ)": -0.77, "ωB97M-V": -0.75, "spread": "0.22 eV (35%)"}, "vibrations": "calculated", "desorption": {"log10_prefactor_per_second_at_250_C": 16.7, "log10_rate_constant_per_second": {"r²SCAN+rVV10": [10.4, 11.6, 12.4], "rev-vdW-DF2": [11.4, 12.4, 13.1], "optB88-vdW": [9.3, 10.7, 11.6], "HSE06-D3(BJ)": [8.8, 10.3, 11.3], "ωB97M-V": [9.0, 10.5, 11.5], "spread": [2.6, 2.1, 1.8]}}}, "fastest_reaction_by_r²SCAN+rVV10_at_250_C": {"equation": "Si–H* + RuCp₂ → Si–Ru(C₅H₅)* + CpH", "sort": "exchange of its C₅H₅ with the face's Si–H", "lengths_at_its_top_Å": {"Si–H, parting": 2.73, "H–C, forming": 1.46, "Ru–Si, forming": 2.4}, "reaction_energy_with_the_by_product_in_the_gas_eV": {"r²SCAN+rVV10": 2.04, "rev-vdW-DF2": 1.91, "optB88-vdW": 1.76, "HSE06-D3(BJ)": 1.86, "ωB97M-V": 2.04, "spread": "0.28 eV (14%)"}, "desorption_barrier_of_the_by_product_eV": {"r²SCAN+rVV10": 0.52, "rev-vdW-DF2": 0.44, "optB88-vdW": 0.53, "HSE06-D3(BJ)": 0.46, "ωB97M-V": 0.39, "spread": "0.14 eV (27%)"}, "vibrations": "calculated", "log10_prefactor_per_second_at_250_C": 12.6, "notes_on_the_results": {"doubts": ["A path with a saddle 0.24 eV lower was passed over, for its poorer product or its other stages."]}}, "log10_rate_of_the_fastest_reaction_per_site_per_second": {"r²SCAN+rVV10": [-24.1, -19.6, -16.4], "rev-vdW-DF2": [-23.6, -19.1, -16.0], "optB88-vdW": [-21.3, -17.3, -14.5], "HSE06-D3(BJ)": [-24.2, -19.6, -16.5], "ωB97M-V": [-28.5, -23.1, -19.4], "spread": [7.2, 5.8, 4.9]}, "other_reactions": [{"equation": "N–H* + RuCp₂ → N–Ru(C₅H₅)* + CpH", "r²SCAN+rVV10": {"reaction_energy_with_the_by_product_in_the_gas_eV": 1.66}}]}}, "co_reactant_on_the_clean_surface": {"Ru(0001)": {"cell": "1.01 nm², 64 atoms before the gas, 3×3 k-points and 510 eV", "doubts": ["Some of these results are doubtful; see the notes after them."], "whole_molecule": {"held_by": "2 bonds between its H and the face's Ru", "shortest_distances_Å": {"its H to the face's Ru": 1.7}, "its_most_stretched_bond": "H–H, by 28%", "bader_charge_of_the_bound_molecule_e": -0.07, "binding_energy_eV": {"r²SCAN+rVV10": -0.68, "rev-vdW-DF2": -0.51, "optB88-vdW": -0.43, "spread": "0.25 eV (37%)"}, "vibrations": "calculated", "desorption": {"log10_prefactor_per_second_at_250_C": 14.7, "log10_rate_constant_per_second": {"r²SCAN+rVV10": [7.1, 8.5, 9.5], "rev-vdW-DF2": [9.1, 10.2, 10.9], "optB88-vdW": [10.1, 11.0, 11.6], "spread": [3.0, 2.5, 2.1]}}}, "fastest_reaction_by_r²SCAN+rVV10_at_250_C": {"equation": "H₂ → H* + H*", "doubts": ["Some of these results are doubtful; see the notes after them."], "sort": "scission of its H–H bond", "lengths_at_its_top_Å": {"H–H, parting": 1.17}, "bader_charge_of_the_gas's_atoms_at_its_end_e": -0.56, "barrier_eV": {"r²SCAN+rVV10": 0.02, "rev-vdW-DF2": 0.03, "optB88-vdW": 0.04, "spread": "0.02 eV"}, "top_eV": {"r²SCAN+rVV10": -0.66, "rev-vdW-DF2": -0.48, "optB88-vdW": -0.38, "spread": "0.28 eV (42%)"}, "reaction_energy_eV": {"r²SCAN+rVV10": -1.38, "rev-vdW-DF2": -1.17, "optB88-vdW": -1.04, "spread": "0.34 eV (25%)"}, "vibrations": "calculated", "notes_on_the_results": {"doubts": ["By r²SCAN+rVV10 at 250 °C its H could return within a second, so its rate holds only if that H is carried off."]}}, "log10_rate_of_the_fastest_reaction_per_site_per_second": {"r²SCAN+rVV10": [6.3, 6.2, 6.2], "rev-vdW-DF2": [6.3, 6.2, 6.2], "optB88-vdW": [6.3, 6.2, 6.2], "spread": [0.0, 0.0, 0.0]}, "notes_on_the_results": {"doubts": ["The bound molecule has a bond far longer than in the gas (H–H, by 28%), so it's only loosely called whole."]}}}, "comparison": {"about": "These are calculated steps on ideal slabs, and no forecast of whether or where a film grows, even where the methods agree. A rule that we built on such steps called 22 of 50 published cases of selective deposition rightly (44%), where always saying “no selectivity” gets 25. What follows comes from the same states as the rates above. The precursor's uptake is how often an empty site gains it for at least a second. Where the bound molecule stays that long, every collision is assumed to count, less any that a calculated saddle before that state turns back. Otherwise it's the collisions times the chance of its likeliest reaction that leaves its central atom there. It has a range where a product can fall back or carry that atom off, or where the whole molecule, if it ignored its neighbours, would fill most sites but leaves within a second, as the further step that uses that state up takes a second or no time. Where r²SCAN+rVV10 has a by-product leave within that second, its calculated exit is the further step, and gives no range.", "log10_of_the_precursor's_uptake_on_Ru(0001)_over_that_on_H-terminated Si₃N₄": {"r²SCAN+rVV10": [28.4, 23.7, 20.6], "rev-vdW-DF2": [27.8, 23.3, 20.2], "optB88-vdW": [25.5, 21.4, 18.6], "spread": [2.9, 2.3, 2.0]}, "at_250_C": "By r²SCAN+rVV10, on Ru(0001) the precursor binds by 2.7 eV and stays, and is assumed to be taken up at every collision, which is an upper limit, as any barrier on its way in is left out. On Ru(0001) its bound state already has a bond far longer than in the gas, and so is partly reacted. On H-terminated Si₃N₄ the precursor is taken up by reacting (Si–H* + RuCp₂ → Si–Ru(C₅H₅)* + CpH), at under 10^-10 s⁻¹. On H-terminated Si₃N₄ that reaction may have an easier way than the one that is given, so the rate may be too low. Its calculated uptake is at least tenfold faster on Ru(0001) by all 3 methods."}}